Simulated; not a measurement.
{"formula": "AlVMoO6", "space_group": "P4_2nm", "property": "electronic permittivity and Born charges", "method": {"name": "HSE06 perturbation theory, with the ions held, on the structure from r²SCAN+U (U = 1 eV on V and 2.7 eV on Mo), in its magnetic order", "program": "dft", "known_error": "In our tests of HSE06 on 15 magnetic insulators, beside four in which it gave no value or didn't finish, the electronic permittivity was typically 6% from the measured one, and no crystal's mean error was much over 10%, except in two compounds of Eu, whose values were 20 and 51% too high, but no tested crystal had a moment on a 4d or 5d metal."}, "notes": ["The indices and the reflectance, at normal incidence, hold well below the gap and above the vibrations, and the polarisability is by Clausius and Mossotti's relation. A single permittivity is a mean over directions, and the single index and the reflectance follow from the mean electronic permittivity. The principal indices are listed lowest first, and the birefringence is their spread.", "Tensors have x along a and y in the plane of a and b, and a Born tensor is that of the atom at its site's listed position, with a row for each direction of the field. An element's sites are numbered in the structure's order.", "The structure's stability wasn't tested in HSE06.", "The remaining notes are on the crystal's structure and ground state.", "The gap in r²SCAN+U may be too narrow, but a U on Mo or W can also open a gap in a crystal that is really a metal.", "r²SCAN+U can choose the wrong magnetic order, or give one to a crystal that really has none.", "A U can give moments to a compound with one d electron that really has none, as it does the metal SrVO₃, and VO₂, whose ions really pair."], "caution": "Some of these results are doubtful; see the notes after them.", "structure": {"cell": {"a": 4.471, "c": 8.946}, "sites": [["Al", "2a", 0, 0, 0], ["V", "2a", 0, 0, 0.3374], ["Mo", "2a", 0, 0, 0.6648], ["O", "4c", 0.1976, 0.1976, 0.1626], ["O", "4c", 0.2016, 0.2016, 0.8382], ["O", "4c", 0.2036, 0.2036, 0.4971]], "relaxed_in": "r²SCAN+U (U = 1 eV on V and 2.7 eV on Mo)", "starting_structure": "a calculated one from the Alexandria database"}, "values": {"electronic_permittivity": 6.14, "refractive_index": 2.48, "principal_refractive_indices": [2.447, 2.447, 2.537], "birefringence": 0.09, "reflectance_below_the_gap": 0.18, "electronic_polarisability_Å3_per_formula_unit": 13.5, "electronic_permittivity_tensor": [[5.99, 0, 0], [0, 5.99, 0], [0, 0, 6.44]], "born_charges_e": [{"site": "Al", "mean": 3.78, "tensor": [[3.93, -0.06, 0], [-0.06, 3.93, 0], [0, 0, 3.49]]}, {"site": "V", "mean": 6.24, "tensor": [[6.19, -1.51, 0], [-1.51, 6.19, 0], [0, 0, 6.35]]}, {"site": "Mo", "mean": 7.38, "tensor": [[7.17, -1.37, 0], [-1.37, 7.17, 0], [0, 0, 7.79]]}, {"site": "O1", "mean": -3.01, "tensor": [[-3.29, -1.93, 0.44], [-1.93, -3.29, 0.44], [0.63, 0.63, -2.46]]}, {"site": "O2", "mean": -3.05, "tensor": [[-3.21, -1.86, -0.7], [-1.86, -3.21, -0.7], [-0.93, -0.93, -2.72]]}, {"site": "O3", "mean": -2.64, "tensor": [[-2.14, -0.66, 0.15], [-0.66, -2.14, 0.15], [0.15, 0.15, -3.64]]}]}, "ground_state": {"method": "r²SCAN+U", "program": "dft", "energy_above_hull_meV_per_atom": 21, "magnetic_order": "antiferromagnetic"}, "notes_on_the_results": {"notes": ["Where the gap without exact exchange is narrow or closed, as it is here, HSE06's electronic permittivity can be far off."]}, "run_times": {"this_property": ["HSE06 single point (18 atoms, 75 k-points, spin-polarised): 3.1 min on 16 vCPUs (Intel Xeon).", "HSE06 DFPT permittivity and Born charges with their ground state (18 atoms, 75 k-points, further k-points of its own for the field's response, spin-polarised): 5.5 min on 32 vCPUs (Intel Xeon).", "Together these used 3.7 vCPU-hours."]}}